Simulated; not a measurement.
{"formula": "Sr4FeNbO8", "space_group": "Cmmm", "property": "shifts of the vibrations at Γ with pressure", "method": {"name": "harmonic modes at Γ, from force constants by displacements in r²SCAN+U, in cells with 2% less and more volume, with the shape and atoms relaxed, in the same magnetic order", "program": "The DFT code, with our own scripts for the modes and their slopes", "known_error": "We haven't tested a magnet's slopes against measurement, but in 14 insulators without moments, half of 62 measured slopes, all under 10 cm⁻¹ per GPa, were met within 0.4."}, "notes": ["A Grüneisen parameter is −d ln ν/d ln V, and a slope is that times the frequency over the bulk modulus, both at zero pressure and 0 K.", "Under 50 cm⁻¹ neither a Grüneisen parameter nor a slope counts as a value, since a small error in the forces can change them much.", "In our tests, two codes' Grüneisen parameters differed by up to 0.15 for lines above 170 cm⁻¹, and mostly by up to 0.4 for those from 90 to 150, and none under 90 was compared. For a line near 90 cm⁻¹ that pressure softens fast, they were −5.9 and −4.4.", "Polar modes are taken at their transverse frequencies.", "The remaining notes are on the crystal's structure and ground state.", "In our tests on oxides, the gap in r²SCAN with a U missed measured ones by 0.5 eV on average, and was about as often too wide as too narrow.", "r²SCAN+U can choose the wrong magnetic order, or give one to a crystal that really has none."], "caution": "Some of these results are doubtful; see the notes after them.", "values": {"highest_mode_slope_cm-1_per_GPa": 8.6, "highest_mode_gruneisen_parameter": 1.35, "least_gruneisen_parameter_of_modes_from_50_cm-1": 0.14, "modes": [{"frequency_cm-1": 8, "symmetry": "B3g", "allowed_in": "Raman", "gruneisen_parameter": null, "slope_cm-1_per_GPa": null, "kinetic_energy_and_motion": "O 67%, Sr 33%"}, {"frequency_cm-1": 77, "symmetry": "B2g", "allowed_in": "Raman", "gruneisen_parameter": 2.5, "slope_cm-1_per_GPa": 1.5, "kinetic_energy_and_motion": "O 100%"}, {"frequency_cm-1": 77, "symmetry": "B1g", "allowed_in": "Raman", "gruneisen_parameter": 7.1, "slope_cm-1_per_GPa": 4.2, "kinetic_energy_and_motion": "Sr 67%, O 33%"}, {"frequency_cm-1": 88, "symmetry": "B3u", "allowed_in": "infrared", "gruneisen_parameter": 4.6, "slope_cm-1_per_GPa": 3.1, "kinetic_energy_and_motion": "Sr 85%"}, {"frequency_cm-1": 97, "symmetry": "B1u", "allowed_in": "infrared", "gruneisen_parameter": 5.1, "slope_cm-1_per_GPa": 3.8, "kinetic_energy_and_motion": "Sr 73%, O 20%"}, {"frequency_cm-1": 106, "symmetry": "B3g", "allowed_in": "Raman", "gruneisen_parameter": 3.1, "slope_cm-1_per_GPa": 2.5, "kinetic_energy_and_motion": "Sr 86%"}, {"frequency_cm-1": 109, "symmetry": "B1g", "allowed_in": "Raman", "gruneisen_parameter": 3.4, "slope_cm-1_per_GPa": 2.8, "kinetic_energy_and_motion": "Sr 88%"}, {"frequency_cm-1": 130, "symmetry": "B3u", "allowed_in": "infrared", "gruneisen_parameter": 3.5, "slope_cm-1_per_GPa": 3.4, "kinetic_energy_and_motion": "O 47%, Sr 45%"}, {"frequency_cm-1": 136, "symmetry": "B1u", "allowed_in": "infrared", "gruneisen_parameter": 3.4, "slope_cm-1_per_GPa": 3.6, "kinetic_energy_and_motion": "Sr 54%, O 39%"}, {"frequency_cm-1": 137, "symmetry": "B2u", "allowed_in": "infrared", "gruneisen_parameter": 1.7, "slope_cm-1_per_GPa": 1.8, "kinetic_energy_and_motion": "Sr 90%"}, {"frequency_cm-1": 137, "symmetry": "B3g", "allowed_in": "Raman", "gruneisen_parameter": 1.5, "slope_cm-1_per_GPa": 1.6, "kinetic_energy_and_motion": "Sr 78%, O 22%"}, {"frequency_cm-1": 166, "symmetry": "Ag", "allowed_in": "Raman", "gruneisen_parameter": 1.9, "slope_cm-1_per_GPa": 2.4, "kinetic_energy_and_motion": "Sr 99%"}, {"frequency_cm-1": 194, "symmetry": "B3u", "allowed_in": "infrared", "gruneisen_parameter": 1.24, "slope_cm-1_per_GPa": 1.8, "kinetic_energy_and_motion": "O 74%, Nb 22%"}, {"frequency_cm-1": 196, "symmetry": "B2u", "allowed_in": "infrared", "gruneisen_parameter": 2.67, "slope_cm-1_per_GPa": 4.0, "kinetic_energy_and_motion": "Sr 43%, O 26%, Nb 17%"}, {"frequency_cm-1": 197, "symmetry": "B1g", "allowed_in": "Raman", "gruneisen_parameter": 0.9, "slope_cm-1_per_GPa": 1.4, "kinetic_energy_and_motion": "O 60%, Sr 40%"}, {"frequency_cm-1": 203, "symmetry": "Ag", "allowed_in": "Raman", "gruneisen_parameter": 1.9, "slope_cm-1_per_GPa": 2.9, "kinetic_energy_and_motion": "Sr 100%"}, {"frequency_cm-1": 203, "symmetry": "B1u", "allowed_in": "infrared", "gruneisen_parameter": 1.17, "slope_cm-1_per_GPa": 1.8, "kinetic_energy_and_motion": "O 65%, Nb 19%"}, {"frequency_cm-1": 214, "symmetry": "B3u", "allowed_in": "infrared", "gruneisen_parameter": 1.28, "slope_cm-1_per_GPa": 2.1, "kinetic_energy_and_motion": "O 76%, Fe 19%"}, {"frequency_cm-1": 230, "symmetry": "B2u", "allowed_in": "infrared", "gruneisen_parameter": 0.41, "slope_cm-1_per_GPa": 0.7, "kinetic_energy_and_motion": "Fe 56%, Nb 31%"}, {"frequency_cm-1": 249, "symmetry": "B3u", "allowed_in": "infrared", "gruneisen_parameter": 1.66, "slope_cm-1_per_GPa": 3.1, "kinetic_energy_and_motion": "O 60%, Fe 32%"}, {"frequency_cm-1": 249, "symmetry": "B3g", "allowed_in": "Raman", "gruneisen_parameter": 0.71, "slope_cm-1_per_GPa": 1.4, "kinetic_energy_and_motion": "O 98%"}, {"frequency_cm-1": 252, "symmetry": "B1u", "allowed_in": "infrared", "gruneisen_parameter": 1.0, "slope_cm-1_per_GPa": 1.9, "kinetic_energy_and_motion": "O 78%, Nb 17%"}, {"frequency_cm-1": 253, "symmetry": "B1g", "allowed_in": "Raman", "gruneisen_parameter": 0.67, "slope_cm-1_per_GPa": 1.3, "kinetic_energy_and_motion": "O 97%"}, {"frequency_cm-1": 260, "symmetry": "B1u", "allowed_in": "infrared", "gruneisen_parameter": 1.85, "slope_cm-1_per_GPa": 3.6, "kinetic_energy_and_motion": "O 54%, Fe 42%"}, {"frequency_cm-1": 275, "symmetry": "Au", "allowed_in": "neither Raman nor infrared", "gruneisen_parameter": 0.14, "slope_cm-1_per_GPa": 0.3, "kinetic_energy_and_motion": "O 100%"}, {"frequency_cm-1": 322, "symmetry": "B2u", "allowed_in": "infrared", "gruneisen_parameter": 0.65, "slope_cm-1_per_GPa": 1.6, "kinetic_energy_and_motion": "O 57%, Nb 25%, Fe 17%"}, {"frequency_cm-1": 382, "symmetry": "B3u", "allowed_in": "infrared", "gruneisen_parameter": 1.03, "slope_cm-1_per_GPa": 3.0, "kinetic_energy_and_motion": "Nb 41%, Fe 35%, O 20%"}, {"frequency_cm-1": 388, "symmetry": "B3g", "allowed_in": "Raman", "gruneisen_parameter": 0.42, "slope_cm-1_per_GPa": 1.2, "kinetic_energy_and_motion": "O 100%"}, {"frequency_cm-1": 390, "symmetry": "B1u", "allowed_in": "infrared", "gruneisen_parameter": 0.9, "slope_cm-1_per_GPa": 2.7, "kinetic_energy_and_motion": "Nb 34%, Fe 31%, O 29%"}, {"frequency_cm-1": 397, "symmetry": "B1g", "allowed_in": "Raman", "gruneisen_parameter": 0.39, "slope_cm-1_per_GPa": 1.2, "kinetic_energy_and_motion": "O 99%"}, {"frequency_cm-1": 427, "symmetry": "Ag", "allowed_in": "Raman", "gruneisen_parameter": 1.44, "slope_cm-1_per_GPa": 4.7, "kinetic_energy_and_motion": "O 100%"}, {"frequency_cm-1": 449, "symmetry": "B2u", "allowed_in": "infrared", "gruneisen_parameter": 1.61, "slope_cm-1_per_GPa": 5.5, "kinetic_energy_and_motion": "O 93%; stretches Fe–O"}, {"frequency_cm-1": 466, "symmetry": "Ag", "allowed_in": "Raman", "gruneisen_parameter": 1.14, "slope_cm-1_per_GPa": 4.0, "kinetic_energy_and_motion": "O 100%"}, {"frequency_cm-1": 488, "symmetry": "B2u", "allowed_in": "infrared", "gruneisen_parameter": 1.34, "slope_cm-1_per_GPa": 5.0, "kinetic_energy_and_motion": "O 98%; stretches Nb–O"}, {"frequency_cm-1": 579, "symmetry": "Ag", "allowed_in": "Raman", "gruneisen_parameter": 1.12, "slope_cm-1_per_GPa": 4.9, "kinetic_energy_and_motion": "O 100%; stretches Nb–O"}, {"frequency_cm-1": 601, "symmetry": "B2g", "allowed_in": "Raman", "gruneisen_parameter": 2.14, "slope_cm-1_per_GPa": 9.8, "kinetic_energy_and_motion": "O 100%; stretches Nb–O and Fe–O"}, {"frequency_cm-1": 610, "symmetry": "B1u", "allowed_in": "infrared", "gruneisen_parameter": 2.03, "slope_cm-1_per_GPa": 9.4, "kinetic_energy_and_motion": "O 94%; stretches Nb–O and Fe–O"}, {"frequency_cm-1": 611, "symmetry": "B3u", "allowed_in": "infrared", "gruneisen_parameter": 2.02, "slope_cm-1_per_GPa": 9.4, "kinetic_energy_and_motion": "O 95%; stretches Nb–O and Fe–O"}, {"frequency_cm-1": 834, "symmetry": "Ag", "allowed_in": "Raman", "gruneisen_parameter": 1.35, "slope_cm-1_per_GPa": 8.6, "kinetic_energy_and_motion": "O 100%; stretches Nb–O and Fe–O"}], "bulk_modulus_GPa": 131, "percent_change_of_axes_for_1_percent_of_volume": {"a": 0.35, "b": 0.29, "c": 0.36}}, "structure": {"cell": {"a": 5.593, "b": 12.662, "c": 5.589}, "sites": [["Sr", "4i", 0, 0.3525, 0], ["Sr", "4j", 0, 0.1448, 0.5], ["Fe", "2a", 0, 0, 0], ["Nb", "2c", 0.5, 0, 0.5], ["O", "4i", 0, 0.1617, 0], ["O", "4j", 0, 0.34, 0.5], ["O", "8o", 0.2521, 0, 0.2535]], "relaxed_in": "r²SCAN+U (U = 2.5 eV on Fe)", "starting_structure": "a guess, made by putting other elements into another crystal's structure, and relaxing or resizing it with learned potentials"}, "ground_state": {"method": "r²SCAN+U", "program": "dft", "energy_above_hull_meV_per_atom": 0, "magnetic_order": "antiferromagnetic"}, "notes_on_the_results": {"notes": ["The line at 8 cm⁻¹ would turn imaginary within the range of volume, so its slope holds only close to the relaxed crystal.", "The lowest frequency is too near zero to tell whether the crystal would distort, since for such a vibration a real one under 20 cm⁻¹ can't be told from an imaginary one.", "In its harmonic spectrum, by frozen waves, a mode at Γ or on the zone's boundary is too soft, beside the calculation's noise, to be sure of its frequency or that it's real."]}, "run_times": {"this_property": ["r²SCAN+U relaxation in a fixed cell, 6 runs (28 atoms, 135 k-points, spin-polarised): from 43 s (2 steps) to 74 s (4 steps) on 16 vCPUs (AMD EPYC), summing to 5.8 min.", "r²SCAN+U finite-difference Γ-point phonons with their ground state, 3 runs (28 atoms, 45 k-points, spin-polarised): 10 to 14 min each on 16 vCPUs (Intel Xeon), summing to 36 min.", "Together these used 11 vCPU-hours."]}}